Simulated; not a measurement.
{"formula": "SrPd2Al8", "space_group": "C2/m", "property": "optical response and colour of a metal", "method": {"name": "r²SCAN", "program": "dft", "known_error": "In our tests on 21 metals, its reflectance near 633 nm missed the measured one by 4 percentage points in the median, but by 19 to 28 in copper, TiN and AuAl₂, and in an earlier test by 38 in VN."}, "notes": ["The spectrum is that of independent particles, without local fields or spin–orbit coupling. The free electrons' damping isn't calculated, but taken as 0.1 eV. The transitions between bands are smeared by 0.1 eV, and their lifetimes, which would smooth peaks and dips, are left out.", "A reflectance is a flat surface's at normal incidence, and the colour is that of its mirror reflection in daylight. They and ε are means over polarisations. The film is free-standing and has that mean ε, and the sunlight is AM1.5G. The sphere is far smaller than the wavelength, and a value for a range is a mean over photon energy. The dip is the lowest clear local minimum from 390 to 750 nm, and its place is only rough.", "The lowest plasmon is taken as the first energy at which ε₁ rises through zero with an ε₂ under 2, or under 5 if that zero is sharp. The strongest peak of energy loss can lie far higher. Over 8 eV ε₁ often grazes zero, so the plasmon can be many eV wide, and another zero could have counted. Its energy hasn't been tested against measurement."], "values": {"unscreened_plasma_energy_of_free_electrons_eV": 4.77, "least_unscreened_plasma_energy_over_polarisations_eV": 4.25, "polarisation_of_plasmon_and_onset": "in the direction in which the crystal conducts best", "lowest_plasmon_eV": 14.8, "interband_onset_eV": null, "reflectance_percent": {"450 nm": 58, "550 nm": 56, "633 nm": 59, "650 nm": 60}, "permittivity_at_633_nm": {"ε1": -2.9, "ε2": 21}, "dip_in_reflectance": {"wavelength_nm": 540, "reflectance_percent": 56}, "interband_ε2": {"0.5 eV": 58, "0.75 eV": 49, "1 eV": 35, "1.25 eV": 29, "1.5 eV": 27, "2 eV": 21, "3 eV": 19, "5 eV": 5.3}, "plasmonic_quality_−ε1/ε2_at_633_nm": 0.13, "colour_CIELAB": {"L*": 80, "a*": 2, "b*": -1, "C*": 2}, "sunlight_absorbed_by_an_opaque_piece_percent": 37, "daylight_through_a_10_nm_film_percent": 21, "width_of_hyperbolic_range_eV": 0.0, "absorption_of_a_small_sphere_in_water_um2_per_um3": {"400 to 700 nm": 12, "700 to 1350 nm": 4.8}, "mean_interband_ε2_from_800_to_2500_nm": 38}, "structure": {"cell": {"a": 11.565, "b": 4.435, "c": 9.334, "beta": 123.71}, "sites": [["Sr", "2a", 0, 0, 0], ["Pd", "4i", 0.1961, 0, 0.7677], ["Al", "4i", 0.0689, 0, 0.4182], ["Al", "4i", 0.2943, 0, 0.3681], ["Al", "4i", 0.3383, 0, 0.1051], ["Al", "4i", 0.3773, 0, 0.6972]], "relaxed_in": "r²SCAN", "starting_structure": "a guess, made by putting other elements into another crystal's structure, and relaxing or resizing it with learned potentials"}, "ground_state": {"method": "r²SCAN", "program": "dft", "energy_above_hull_meV_per_atom": 0, "magnetic_order": "none"}, "notes_on_the_results": {"notes": ["The free electrons' plasma energy is 4.77 eV (5.0 along b, 5.0 nearly perpendicular to the bc plane and 4.2 at 7° from c). The plasmon is given for light polarised in the direction in which the crystal conducts best. With the transitions between bands, the lowest plasmon lies at 14.80 eV, where that polarisation's ε₁ rises through zero and ε₂, with the free electrons' part, is 0.45.", "For light polarised in the direction in which the crystal conducts best, the ε₂ of the transitions between bands is already over 1 at 0.3 eV, the lowest energy that is looked at, so no onset is given. A clear window, in which it stays under 1 just above the plasmon, is looked for only where the plasmon lies under 5 eV.", "At 633 nm, by axis, ε is −13 + 19i along b, −0.86 + 23i at 49° from c and 4.9 + 23i at 15° from a. Depending on the polarisation, the reflectance runs from 53 to 68%, a contrast of 15 points.", "The absorption of a small sphere of it in water has no strong, clear peak between 0.5 and 5 eV, but rises to 95 μm² per μm³ by 5 eV. The sphere's plasmon needs ε₁ near −3.5 and a small ε₂.", "From 1.27 eV to 2.89 eV, ε₁ is negative for one polarisation and positive for another. But to count as hyperbolic it has to be larger in size than ε₂ in both, and no such range is 0.05 eV wide. Within that stretch it comes nearest at 2.28 eV, where ε is −6.2 + 17i along b and 6.6 + 22i at 21° from c."]}, "run_times": {"this_property": ["r²SCAN single point with independent-particle optics (11 atoms, 320 k-points, 74 empty bands): 13 min on 16 vCPUs (AMD EPYC)."]}}